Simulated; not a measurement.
{"formula": "WMo3Te2Se4S2", "space_group": "P3m1", "property": "electric field gradients and quadrupole couplings", "method": {"name": "r²SCAN+rVV10", "program": "dft", "known_error": "In our tests on 74 crystals, 83 quadrupole couplings of various elements lay typically 10% from the measured ones, and within 25% four times in five, though small ones can be far off."}, "notes": ["The gradients are for atoms at rest. Vzz is the tensor's principal value of largest size. A coupling is the size of eQVzz/h, for the isotope's tabulated quadrupole moment Q (Stone, IAEA, INDC(NDS)-0833, 2021). A site's number counts its element's sites in the structure's order.", "Spin–orbit coupling is left out, which can move the gradients at and beside W and Te. In our tests it moved some heavy elements' by next to nothing, and Bi's in Bi₂Se₃ by over half.", "We haven't compared a gradient at W with measurement, so the known error doesn't cover it."], "caution": "The crystal's structure or ground state is in some doubt; see the notes after the results.", "structure": {"cell": {"a": 3.326, "c": 26.427}, "sites": [["W", "1a", 0, 0, 0], ["Mo", "1a", 0, 0, 0.4913], ["Mo", "1b", "1/3", "2/3", 0.2526], ["Mo", "1b", "1/3", "2/3", 0.7383], ["Te", "1b", "1/3", "2/3", 0.0715], ["Te", "1b", "1/3", "2/3", 0.9285], ["Se", "1a", 0, 0, 0.6758], ["Se", "1a", 0, 0, 0.8007], ["Se", "1b", "1/3", "2/3", 0.4288], ["Se", "1b", "1/3", "2/3", 0.5537], ["S", "1a", 0, 0, 0.1955], ["S", "1a", 0, 0, 0.3097]], "relaxed_in": "r²SCAN+rVV10", "starting_structure": "a calculated one from the Alexandria database"}, "values": {"sites": {"W": {"Vzz_1e21_V_per_m2": -9.22, "asymmetry": 0.0}, "Mo1": {"Vzz_1e21_V_per_m2": -7.46, "asymmetry": 0.0, "isotope": "95Mo", "quadrupole_coupling_size_MHz": 3.97, "highest_NQR_line_MHz": 1.19}, "Mo2": {"Vzz_1e21_V_per_m2": -9.42, "asymmetry": 0.0, "isotope": "95Mo", "quadrupole_coupling_size_MHz": 5.01, "highest_NQR_line_MHz": 1.5}, "Mo3": {"Vzz_1e21_V_per_m2": -7.44, "asymmetry": 0.0, "isotope": "95Mo", "quadrupole_coupling_size_MHz": 3.96, "highest_NQR_line_MHz": 1.19}, "Te1": {"Vzz_1e21_V_per_m2": -14.6, "asymmetry": 0.0}, "Te2": {"Vzz_1e21_V_per_m2": -14.3, "asymmetry": 0.0}, "Se1": {"Vzz_1e21_V_per_m2": -10.7, "asymmetry": 0.0}, "Se2": {"Vzz_1e21_V_per_m2": -10.4, "asymmetry": 0.0}, "Se3": {"Vzz_1e21_V_per_m2": -10.8, "asymmetry": 0.0}, "Se4": {"Vzz_1e21_V_per_m2": -10.6, "asymmetry": 0.0}, "S1": {"Vzz_1e21_V_per_m2": -5.99, "asymmetry": 0.0, "Vzz_axis": "along c", "isotope": "33S", "quadrupole_coupling_size_MHz": 10.1, "highest_NQR_line_MHz": 5.03}, "S2": {"Vzz_1e21_V_per_m2": -6.19, "asymmetry": 0.0, "Vzz_axis": "along c", "isotope": "33S", "quadrupole_coupling_size_MHz": 10.4, "highest_NQR_line_MHz": 5.19}}}, "ground_state": {"method": "r²SCAN+rVV10", "program": "dft", "energy_above_hull_meV_per_atom": 79, "magnetic_order": "none"}, "notes_on_the_results": {"notes": ["By Löwdin's projections, S1's p orbital along the axis of Vzz holds 1.56 electrons, and the two across it 1.40 each on average; S2's p orbital along the axis of Vzz holds 1.56 electrons, and the two across it 1.40 each on average. These counts move charge from anions to cations, so they compare only between sites with like neighbours, and to about 0.03 electron. In our tests an imbalance of under 0.2 electron followed the gradient poorly.", "At W, Mo1, Mo2, Mo3, Te1, Te2, Se1, Se2, Se3 and Se4, a coarser mesh of k-points may change the gradient by up to a quarter, or by 0.04 × 10²¹ V/m² where it is small.", "The remaining notes are on the crystal's structure and ground state.", "Another structure of this formula, one from the Materials Project in space group P3m1 too but with its atoms arranged differently, lies 20 meV per atom below the crystal.", "The ground state's bands, in r²SCAN+rVV10, touch or overlap only slightly, and that functional can close a real gap."]}, "run_times": {"this_property": ["r²SCAN+rVV10 single point with electric field gradients, 2 runs (12 atoms): 24 s (441 k-points) and 41 s (900 k-points) on 16 vCPUs (AMD EPYC).", "r²SCAN+rVV10 single point (12 atoms, 441 k-points): 30 s on 16 vCPUs (AMD EPYC).", "Together these used 25 vCPU-minutes."]}}